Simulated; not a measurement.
{"step": "cyclo[CCCHCHCH]* → CCHCHCHC*", "face": "Pt(111)", "about": "Part of a network of reactions for the thermal atomic layer deposition of Pt on itself. The slab was cut from the crystal at rev-vdW-DF2's lattice (a = 3.954 Å), and is 6.8 Å thick, with its lowest 50% of atoms held. In rev-vdW-DF2's tests of this slab with Cl, CO and an adatom, a finer k-mesh than the energies' moved an energy of adsorption by up to 0.02 eV (1.5%), a wider cell (where the site was the same) by 0.03 eV (1.7%), and more held layers by 0.04 eV (2.7%), where the percentages are of those energies' mean size.", "method": "Plane-wave PAW DFT in our DFT code. rev-vdW-DF2 made the structures and vibrations, from starts that learned potentials proposed, and r²SCAN+rVV10, optB88-vdW and RPBE are single points on those structures. optB88-vdW is close kin to rev-vdW-DF2, so their agreement shows little, and RPBE has no dispersion, so it binds large fragments too weakly. A star marks what is adsorbed. Each fragment is alone in its cell on a clean face, where a film that grows is crowded and rough. Energies are electronic, with no zero-point energy unless they say so. The slab is Pt76, with its lowest 38 atoms held, in a cell of 1.29 nm² by 25 Å, with a dipole correction. Its k-mesh is 2×2 shifted for structures and 3×3 shifted for energies, which are extrapolated from a Gaussian smearing of 0.2 eV. Each energy had a search for lower electronic states. rev-vdW-DF2's also tested for a magnet, and the other methods have spin only where it found one. Wavenumbers are with the slab held still, so by the reduced mass the stretch of a bond to one of its atoms is too low, by up to about half where that atom is much the lighter. Reactants and products are each at their lowest found, and apart, from runs that aren't among those timed here. Atoms count as bonded within 1.22 times the sum of their covalent radii plus 0.1 Å, and hollows of different stacking aren't told apart.", "search": "The learned potential PET-MAD began 18 scans and 40 guesses with the bonds half made, and refined the lowest, which it also tried at 24 other places. Another learned potential climbed from 32 copies of the lowest tops. DFT tried 2 of the lowest paths, and a lower one may exist. Moves between sites and conformers are taken to be faster than the step. One calculator jumped between all these structures, which is the likely cause of any warning on its trajectory's energy.", "known_errors": ["Against 15 barriers of small molecules on Ru, Rh, Ir and NiAl, derived from measurements (three are those of functionals that match molecular beams, one of them RPBE), the mean absolute error was 0.41 eV (46% of the mean size) in rev-vdW-DF2, 0.50 (55%) in r²SCAN+rVV10, 0.35 (39%) in optB88-vdW and 0.16 (18%) in RPBE. On average rev-vdW-DF2 put the 7 from the gas 0.56 eV (77%) too low, the 5 splittings on the surface 0.29 eV (31%) too low and the 3 recombinations 0.28 eV (22%) too high. In rev-vdW-DF2, 29 differences between them of over 0.2 eV (0.87 on average) were 58% off, and 86% had the right sign. So rev-vdW-DF2 missed our pass mark (0.2 eV and 25%, with differences under 50% off and 85% right in sign). RPBE met it. Trends between faces are barely tested. No measured case had a halogen, a precursor or a large ligand, or was on Mo or a silicide.", "A random 162 steps were searched again on PET-MAD alone, about three times as hard and from another seed. In rev-vdW-DF2 its top was over 0.1 eV lower (about 14% of a typical barrier) in 24, and that much higher in 11. Only 10 of the lower ones were converged saddles that lead to the products, and those were at most 0.5 eV lower.", "As a test of the program alone, VASP made r²SCAN+rVV10 single points on the same structures for 1099 steps of smaller fragments without spin. Its barriers differed from our DFT code's by a mean 0.004 eV (0.6% of their mean size), and by at most 0.03."], "outcome": "The top is a saddle that was converged on DFT's forces, with a negative curvature along its mode. DFT relaxations from its two sides gave the structures before and after it. Those could stop at 0.05 eV/Å, so either may be a shelf and no true minimum.", "top_above_the_reactants_eV": {"rev-vdW-DF2": 0.46, "r²SCAN+rVV10": 0.45, "optB88-vdW": 0.48, "RPBE": 0.45, "range": "0.03 eV, 7% of their mean size (0.03 eV without RPBE)"}, "reaction_energy_eV": {"rev-vdW-DF2": -1.36, "r²SCAN+rVV10": -1.52, "optB88-vdW": -1.33, "RPBE": -1.26, "range": "0.26 eV, 19% of their mean size (0.19 eV without RPBE)", "signs": "agree"}, "rates": {"about": "By transition-state theory, at kT/h over the highest in free energy of the top and the two sides, with no tunnelling, diffusion or count of equivalent paths. Where two fragments meet, a constant is per site, and is to be multiplied by both coverages. The adsorbate's atoms vibrate harmonically on a rigid slab, with imaginary modes and those under 50 cm⁻¹ raised to that, which understates the entropy of what is loosely bound.", "°C": [200, 300, 400], "forward": {"rev-vdW-DF2_zero_point_change_to_the_top_eV": -0.07, "rev-vdW-DF2_prefactor_over_the_top_at_300_°C_per_s": "1.0e+13", "log10_rate_constant_per_s": {"rev-vdW-DF2": [8.9, 9.6, 10.2], "r²SCAN+rVV10": [8.9, 9.7, 10.3], "optB88-vdW": [8.6, 9.4, 10.0], "RPBE": [8.9, 9.7, 10.2], "range": [0.3, 0.3, 0.3], "range_without_RPBE": [0.3, 0.3, 0.3]}}, "backward": {"rev-vdW-DF2_zero_point_change_to_the_top_eV": -0.05, "rev-vdW-DF2_prefactor_over_the_top_at_300_°C_per_s": "1.7e+13", "log10_rate_constant_per_s": {"rev-vdW-DF2": [-5.6, -2.3, 0.1], "r²SCAN+rVV10": [-7.3, -3.6, -1.1], "optB88-vdW": [-5.6, -2.3, 0.1], "RPBE": [-4.5, -1.4, 0.8], "range": [2.8, 2.2, 1.9], "range_without_RPBE": [1.7, 1.3, 1.2]}}}, "in_rev-vdW-DF2": {"apart": {"cyclo[CCCHCHCH]*": "C to 2 Pt (×2)", "CCHCHCHC*": "C to 3 Pt (×2)"}, "along_the_path": {"before": {"eV_against_the_top_on_the_structures_mesh": -0.44, "parting_C1–C2_Å": 1.51, "bonded": "C to 2 Pt (×2)"}, "top": {"eV_against_the_top_on_the_structures_mesh": 0.0, "parting_C1–C2_Å": 1.9, "bonded": "C to 2 Pt; C to 3 Pt"}, "after": {"eV_against_the_top_on_the_structures_mesh": -1.8, "parting_C1–C2_Å": 2.86, "bonded": "C to 3 Pt (×2)"}}, "at_the_top": {"bonds_to_the_slab_Å": {"C1–Pt(s)": [2.01, 2.02], "C2–Pt(s)": [2.04, 2.06, 2.39]}, "own_bonds_Å": {"C1–C2": 1.9, "C2–C3": 1.42, "C3–H4": 1.09, "C3–C5": 1.39, "C5–H6": 1.09, "C1–C7": 1.4, "C5–C7": 1.4, "C7–H8": 1.09}, "bader_charge_e": -0.23, "bader_charges_e": {"C1": -0.21, "C2": -0.26, "C3": 0.02, "H4": 0.07, "C5": 0.01, "H6": 0.05, "C7": 0.02, "H8": 0.07}, "work_function_eV": {"clean": 5.95, "with_it": 5.23}, "d_band_centre_of_the_bonded_atoms_when_clean_eV": -2.18, "largest_move_of_a_slab_atom_Å": 0.2, "wavenumbers_cm-1": "403i 84 128 177 210 312 375 463 531 692 713 754 785 907 1056 1076 1102 1176 1257 1400 1430 3095 3103 3118", "structure_Å": "C1 0.00 0.00 1.46; C2 -0.03 -1.89 1.38; C3 -0.10 -2.15 2.78; H4 -0.26 -3.16 3.16; C5 -0.05 -1.01 3.58; H6 -0.06 -1.05 4.67; C7 0.04 0.18 2.85; H8 0.25 1.16 3.29; Pt(s) -1.39 -0.44 0.06; Pt(s) 1.03 1.10 0.13; Pt(s) -0.89 -3.27 0.11; Pt(s) 1.52 -1.70 0.08"}}, "run_times": ["a search for a fragment's poses with the learned potential PET-MAD (84 atoms): 970 s on 16 vCPUs (Intel Xeon).", "a search for a step's saddles with the learned potential PET-MAD (84 atoms): 879 s on 16 vCPUs (AMD EPYC).", "rev-vdW-DF2 search for a saddle and its ends in our DFT code, with the learned potential PET-MAD choosing the steps, 2 runs (84 atoms): 738 to 1,659 s each on 16 vCPUs (AMD EPYC, Intel Xeon).", "rev-vdW-DF2 relaxation of a slab in our DFT code (76 atoms): 85 s on 16 vCPUs (Intel Xeon).", "rev-vdW-DF2 single point on a slab in our DFT code, with a search for lower electronic states, 3 runs (76 to 84 atoms): 26 to 503 s each on 16 vCPUs (AMD EPYC).", "r²SCAN+rVV10 single point on a slab in our DFT code, with a search for lower electronic states, 2 runs (76 to 84 atoms): 201 to 794 s each on 16 vCPUs (AMD EPYC, Intel Xeon).", "optB88-vdW single point on a slab in our DFT code, with a search for lower electronic states, 2 runs (76 to 84 atoms): 97 to 106 s each on 16 vCPUs (AMD EPYC).", "RPBE single point on a slab in our DFT code, with a search for lower electronic states, 2 runs (76 to 84 atoms): 83 to 88 s each on 16 vCPUs (AMD EPYC, Intel Xeon).", "searches for saddles and their ends with a learned potential, and not DFT (84 atoms): 15 s on one shared H100.", "rev-vdW-DF2 force constants of an adsorbate by finite differences in our DFT code, 2 runs (84 atoms): 533 to 707 s each on 16 vCPUs (AMD EPYC)."]}